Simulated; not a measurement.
{"material": "Zn(0001) on SrHfO₃(001) (orthorhombic perovskite structure)", "family": "metal films on oxides and halides", "design": {"metal": "Zn(0001)", "substrate": "SrHfO3(001)"}, "interface": "Zn(0001) on SrHfO₃(001) (orthorhombic perovskite structure)", "metal_structure": "hcp", "model": "A clean film on a clean face, at 0 K. It is strained to a common cell with at least six of its atoms to a layer, and never to a smaller one or a multiple of that, even where the two lattices match, so it usually meets the face at many different sites. The work of adhesion is the work to part them, or twice the metal's surface energy if that is less. The contact angle follows from it by the Young–Dupré equation.", "method": "r²SCAN+rVV10 with PAW at 450 eV, in the DFT code. The learned potential PET-MAD searched for the face's reconstruction and the film's placing, and DFT relaxed the lowest that it found, with the ceramic's lower half held and the film's outer layers rigid. There is no dipole correction. Each material's crystal and surface energy, and an insulator's band edges, were calculated once beforehand, and aren't among this design's timed runs.", "check_against_measurements": {"summary": "The work of adhesion was compared with published wetting, mostly read at second hand (Harding 1970, Ogino 1973, Li 1992, Gladkikh 2015, and others). Nearly all is of liquid drops, whose works were divided by 0.78, the median ratio of the liquids' measured tensions to the calculated surface energies. On 46 pairs, changes were 0.73 J/m² off, against 0.84 for predicting none, but changes of substrate alone were no better than predicting none, and Fe, Co and Ni on silica came out about 1 J/m² too low. So the least change is supported only for a change of metal. A single contact angle, fitted to all pairs, does better, at 0.60. Pairs that reacted in the laboratory were left out, though some are allowed here, such as Ti on MgO. The angle was not scored, and the height and the barrier are unchecked. Three pairs that were found later, on Y₂O₃ and BaTiO₃, were missed by 0.4 to 0.6 J/m², and leave those figures nearly as they are. Only 16 of the listed crystals were compared, so the rest are unchecked, as are films of Sb, Bi and compounds.", "properties": {"work of adhesion": {"bar": "missed, with an error in a change of 0.73 J/m² where at most 0.45 was allowed, and 73% of signs right where 80% were needed", "least_change_taken_as_resolved": "0.8 J/m²"}}, "failed": {"a work of adhesion's change between two substrates": "an error in a change of 0.68 J/m², against a bar of 0.45 and 0.60 for predicting no change"}}, "work_of_adhesion_J_per_m2": 0.85, "work_to_part_J_per_m2": 0.85, "work_to_part_before_sides_relax_J_per_m2": 1.09, "work_to_part_by_PET_MAD_J_per_m2": 0.63, "given_back_as_sides_relax_J_per_m2": {"film": 0.15, "ceramic": 0.09}, "contact_angle_degrees": 62, "metal_surface_energy_J_per_m2": 0.58, "ceramic_surface_energy_mean_of_both_faces_J_per_m2": 1.63, "first_layer_above_highest_ceramic_atom_angstrom": 2.42, "first_layer_to_nearest_ceramic_atom": {"Zn–O": {"least_angstrom": 2.01, "mean_angstrom": 3.11, "film_atoms": 16, "film_atoms_near_the_least": 4, "near_means_within_angstrom": 0.35}, "Zn–Sr": {"least_angstrom": 3.29, "mean_angstrom": 3.74, "film_atoms": 16, "film_atoms_near_the_least": 9, "near_means_within_angstrom": 0.35}, "Zn–Hf": {"least_angstrom": 3.21, "mean_angstrom": 4.01, "film_atoms": 16, "film_atoms_near_the_least": 3, "near_means_within_angstrom": 0.35}}, "in_the_top_angstrom_of_a_cell_of_the_bare_face": "4 O, 2 Sr and 2 Hf", "area_angstrom2": 94.1, "film_principal_strains": [0.0588, -0.0638], "angle_as_laid_between_film_shortest_in_plane_bond_and_face_shortest_repeat_degrees": 11.4, "k_mesh": [3, 3, 1], "electron_barrier_with_HSE06_edges_eV": 1.94, "ceramic_HSE06_gap_on_its_mesh_eV": 5.88, "barrier_range_over_the_middle_atoms_eV": 0.27, "barrier_definition": "The bulk's HSE06 conduction edge, lined up on the electrostatic potential at the slab's middle atoms, less the slab's r²SCAN+rVV10 Fermi level. The range is the span of those atoms' line-ups. That span is between single sites of a thin, relaxed slab, and isn't the mean's error. In 173 test designs the innermost atoms alone moved the mean by at most about 0.25 eV.", "bulk_HSE06_and_r2SCAN_edges_seconds_on_16_CPUs": 79, "crystals": ["SrHfO₃ is indexed in Pnma, with a = 5.781 Å, b = 8.139 Å, c = 5.754 Å, as DFT relaxed it. It started from the Materials Project's entry mp-3378, which PET-MAD relaxed first."], "structure_relaxed_by_PET_MAD": {"cell_angstrom": [[5.781, 8.139, 0.0], [-5.781, 8.139, 0.0], [0.0, 0.0, 31.35]], "elements": ["O", "O", "O", "O", "O", "O", "Sr", "Sr", "Hf", "Hf", "Hf", "Hf", "Sr", "Sr", "O", "O", "O", "O", "O", "O", "O", "O", "O", "O", "O", "O", "Sr", "Sr", "Hf", "Hf", "Hf", "Hf", "Sr", "Sr", "O", "O", "O", "O", "O", "O", "O", "O", "O", "O", "O", "O", "Sr", "Sr", "Hf", "Hf", "Hf", "Hf", "Sr", "Sr", "O", "O", "O", "O", "O", "O", "O", "O", "O", "O", "O", "O", "Sr", "Sr", "Hf", "Hf", "Hf", "Hf", "Sr", "Sr", "O", "O", "O", "O", "O", "O", "Zn", "Zn", "Zn", "Zn", "Zn", "Zn", "Zn", "Zn", "Zn", "Zn", "Zn", "Zn", "Zn", "Zn", "Zn", "Zn", "Zn", "Zn", "Zn", "Zn", "Zn", "Zn", "Zn", "Zn", "Zn", "Zn", "Zn", "Zn", "Zn", "Zn", "Zn", "Zn", "Zn", "Zn", "Zn", "Zn", "Zn", "Zn", "Zn", "Zn", "Zn", "Zn", "Zn", "Zn", "Zn", "Zn", "Zn", "Zn", "Zn", "Zn", "Zn", "Zn", "Zn", "Zn", "Zn", "Zn", "Zn", "Zn", "Zn", "Zn", "Zn", "Zn", "Zn", "Zn"], "positions_angstrom": [[3.882, 8.093, 5.5], [-1.899, 8.093, 5.5], [-1.899, 12.255, 5.5], [-1.899, 4.115, 5.5], [0.201, 10.174, 6.038], [0.201, 2.034, 6.038], [2.731, 6.104, 6.349], [-3.05, 6.104, 6.349], [5.54, 8.187, 6.476], [-0.242, 8.187, 6.476], [-0.242, 4.021, 6.476], [-0.242, 12.161, 6.476], [-3.032, 10.174, 6.189], [2.749, 10.174, 6.189], [0.145, 6.104, 6.472], [0.145, 14.243, 6.472], [1.655, 3.899, 7.608], [1.655, 12.039, 7.608], [-4.126, 8.309, 7.608], [1.655, 8.309, 7.608], [-1.138, 8.389, 8.194], [4.643, 8.389, 8.194], [-1.138, 11.958, 8.194], [-1.138, 3.819, 8.194], [3.046, 6.104, 8.876], [-2.735, 6.104, 8.876], [0.161, 2.034, 9.342], [0.161, 10.174, 9.342], [-2.946, 8.123, 9.261], [2.835, 8.123, 9.261], [2.835, 4.086, 9.261], [2.835, 12.225, 9.261], [-0.151, 14.243, 9.324], [-0.151, 6.104, 9.324], [-2.991, 10.174, 9.632], [2.79, 10.174, 9.632], [1.257, 4.371, 10.546], [1.257, 12.51, 10.546], [1.257, 7.838, 10.546], [-4.524, 7.838, 10.546], [4.138, 7.889, 10.989], [-1.642, 7.881, 10.99], [-1.643, 12.459, 10.984], [-1.642, 4.318, 10.992], [-0.059, 10.174, 11.87], [-0.045, 2.032, 11.87], [2.726, 6.104, 12.114], [-3.053, 6.1, 12.109], [5.749, 8.13, 12.22], [-0.03, 8.125, 12.227], [-0.034, 4.081, 12.235], [-0.036, 12.217, 12.216], [-2.754, 10.172, 12.091], [3.042, 10.18, 12.09], [0.143, 6.102, 12.61], [0.136, 14.243, 12.578], [1.817, 3.871, 13.264], [1.81, 12.002, 13.272], [-3.968, 8.323, 13.274], [1.822, 8.347, 13.262], [-1.102, 8.322, 13.968], [4.658, 8.307, 13.978], [-1.132, 12.049, 13.959], [-1.118, 3.864, 13.972], [3.028, 6.11, 14.892], [-2.652, 6.09, 14.861], [-0.101, 1.984, 15.491], [-0.122, 10.211, 15.461], [-2.976, 8.161, 14.937], [2.751, 8.188, 14.955], [2.765, 4.025, 14.948], [2.765, 12.176, 14.951], [-0.169, 14.263, 15.104], [-0.11, 6.091, 15.196], [-2.718, 10.165, 15.308], [3.061, 10.179, 15.352], [1.101, 4.085, 16.042], [1.097, 12.344, 16.028], [1.085, 8.099, 16.033], [-4.61, 7.976, 16.063], [2.465, 22.576, 18.829], [1.393, 20.176, 17.998], [0.253, 17.496, 18.874], [5.092, 22.949, 18.694], [1.038, 24.53, 18.01], [-0.099, 22.066, 18.872], [-1.133, 19.599, 18.767], [3.542, 25.012, 18.712], [-0.396, 26.511, 18.838], [-1.576, 24.126, 18.581], [-2.709, 21.643, 18.741], [2.109, 27.109, 18.858], [-1.829, 28.646, 18.574], [-3.02, 26.247, 18.759], [-4.078, 23.71, 17.913], [0.709, 29.038, 17.94], [2.548, 24.027, 21.176], [1.451, 21.465, 21.082], [0.449, 18.961, 21.122], [5.062, 24.453, 21.105], [1.064, 26.03, 21.146], [0.047, 23.563, 21.051], [-1.057, 20.951, 21.16], [3.646, 26.522, 21.047], [-0.275, 28.137, 20.937], [-1.496, 25.504, 21.086], [-2.491, 23.01, 21.11], [2.222, 28.607, 21.154], [3.995, 21.961, 21.008], [2.974, 19.493, 21.159], [-3.997, 24.977, 20.97], [0.777, 30.606, 21.05], [2.647, 22.551, 23.479], [1.563, 20.008, 23.479], [0.479, 17.464, 23.479], [5.176, 23.06, 23.479], [1.202, 24.586, 23.479], [0.118, 22.042, 23.479], [-0.966, 19.499, 23.479], [3.731, 25.095, 23.479], [-0.244, 26.621, 23.479], [-1.328, 24.077, 23.479], [-2.412, 21.534, 23.479], [2.286, 27.13, 23.479], [-1.689, 28.656, 23.479], [-2.773, 26.112, 23.479], [-3.857, 23.568, 23.479], [0.84, 29.164, 23.479], [2.526, 24.077, 25.85], [1.442, 21.534, 25.85], [0.359, 18.99, 25.85], [5.056, 24.586, 25.85], [1.081, 26.112, 25.85], [-0.003, 23.568, 25.85], [-1.087, 21.025, 25.85], [3.61, 26.621, 25.85], [-0.364, 28.147, 25.85], [-1.448, 25.603, 25.85], [-2.532, 23.06, 25.85], [2.165, 28.656, 25.85], [3.972, 22.042, 25.85], [2.888, 19.499, 25.85], [-3.977, 25.095, 25.85], [0.72, 30.69, 25.85]]}, "structure_relaxed_by_DFT": {"cell_angstrom": [[5.781, 8.139, 0.0], [-5.781, 8.139, 0.0], [0.0, 0.0, 31.35]], "elements": ["O", "O", "O", "O", "O", "O", "Sr", "Sr", "Hf", "Hf", "Hf", "Hf", "Sr", "Sr", "O", "O", "O", "O", "O", "O", "O", "O", "O", "O", "O", "O", "Sr", "Sr", "Hf", "Hf", "Hf", "Hf", "Sr", "Sr", "O", "O", "O", "O", "O", "O", "O", "O", "O", "O", "O", "O", "Sr", "Sr", "Hf", "Hf", "Hf", "Hf", "Sr", "Sr", "O", "O", "O", "O", "O", "O", "O", "O", "O", "O", "O", "O", "Sr", "Sr", "Hf", "Hf", "Hf", "Hf", "Sr", "Sr", "O", "O", "O", "O", "O", "O", "Zn", "Zn", "Zn", "Zn", "Zn", "Zn", "Zn", "Zn", "Zn", "Zn", "Zn", "Zn", "Zn", "Zn", "Zn", "Zn", "Zn", "Zn", "Zn", "Zn", "Zn", "Zn", "Zn", "Zn", "Zn", "Zn", "Zn", "Zn", "Zn", "Zn", "Zn", "Zn", "Zn", "Zn", "Zn", "Zn", "Zn", "Zn", "Zn", "Zn", "Zn", "Zn", "Zn", "Zn", "Zn", "Zn", "Zn", "Zn", "Zn", "Zn", "Zn", "Zn", "Zn", "Zn", "Zn", "Zn", "Zn", "Zn", "Zn", "Zn", "Zn", "Zn", "Zn", "Zn"], "positions_angstrom": [[3.882, 8.093, 5.5], [-1.899, 8.093, 5.5], [-1.899, 12.255, 5.5], [-1.899, 4.115, 5.5], [0.201, 10.174, 6.038], [0.201, 2.034, 6.038], [2.731, 6.104, 6.349], [-3.05, 6.104, 6.349], [5.54, 8.187, 6.476], [-0.242, 8.187, 6.476], [-0.242, 4.021, 6.476], [-0.242, 12.161, 6.476], [-3.032, 10.174, 6.189], [2.749, 10.174, 6.189], [0.145, 6.104, 6.472], [0.145, 14.243, 6.472], [1.655, 3.899, 7.608], [1.655, 12.039, 7.608], [-4.126, 8.309, 7.608], [1.655, 8.309, 7.608], [-1.138, 8.389, 8.194], [4.643, 8.389, 8.194], [-1.138, 11.958, 8.194], [-1.138, 3.819, 8.194], [3.046, 6.104, 8.876], [-2.735, 6.104, 8.876], [0.161, 2.034, 9.342], [0.161, 10.174, 9.342], [-2.946, 8.123, 9.261], [2.835, 8.123, 9.261], [2.835, 4.086, 9.261], [2.835, 12.225, 9.261], [-0.151, 14.243, 9.324], [-0.151, 6.104, 9.324], [-2.991, 10.174, 9.632], [2.79, 10.174, 9.632], [1.257, 4.371, 10.546], [1.257, 12.51, 10.546], [1.257, 7.838, 10.546], [-4.524, 7.838, 10.546], [4.138, 7.879, 10.953], [-1.642, 7.874, 10.953], [-1.642, 12.472, 10.949], [-1.642, 4.33, 10.955], [-0.073, 10.176, 11.836], [-0.062, 2.032, 11.836], [2.725, 6.103, 12.128], [-3.049, 6.098, 12.122], [5.745, 8.131, 12.211], [-0.034, 8.126, 12.218], [-0.039, 4.079, 12.229], [-0.036, 12.218, 12.21], [-2.728, 10.173, 12.12], [3.063, 10.184, 12.126], [0.121, 6.103, 12.585], [0.115, 14.245, 12.557], [1.797, 3.87, 13.246], [1.794, 12.008, 13.255], [-3.985, 8.333, 13.248], [1.803, 8.352, 13.239], [-1.137, 8.339, 13.916], [4.62, 8.314, 13.927], [-1.171, 12.041, 13.91], [-1.155, 3.851, 13.922], [2.979, 6.109, 14.854], [-2.667, 6.092, 14.814], [-0.145, 1.974, 15.448], [-0.161, 10.22, 15.414], [-3.012, 8.155, 14.925], [2.707, 8.188, 14.95], [2.725, 4.025, 14.946], [2.73, 12.186, 14.954], [-0.236, 14.267, 15.082], [-0.143, 6.084, 15.174], [-2.753, 10.162, 15.267], [3.016, 10.183, 15.298], [1.046, 4.07, 15.977], [1.033, 12.367, 15.947], [1.016, 8.115, 15.952], [-4.661, 7.956, 15.985], [2.504, 22.558, 18.579], [1.402, 20.145, 17.954], [0.312, 17.555, 18.729], [5.107, 22.984, 18.584], [1.047, 24.547, 17.958], [-0.046, 22.12, 18.707], [-1.119, 19.616, 18.585], [3.587, 25.028, 18.51], [-0.356, 26.57, 18.694], [-1.538, 24.131, 18.436], [-2.64, 21.638, 18.519], [2.145, 27.088, 18.619], [-1.819, 28.637, 18.431], [-2.971, 26.2, 18.48], [-4.074, 23.704, 17.86], [0.727, 29.078, 17.902], [2.528, 24.037, 20.906], [1.448, 21.484, 20.869], [0.402, 18.987, 20.942], [5.063, 24.509, 20.902], [1.073, 26.056, 20.935], [0.023, 23.562, 20.931], [-1.077, 20.994, 20.937], [3.623, 26.557, 20.85], [-0.315, 28.14, 20.825], [-1.474, 25.548, 20.878], [-2.522, 23.031, 20.865], [2.184, 28.622, 20.884], [3.978, 21.986, 20.843], [2.922, 19.48, 20.902], [-3.978, 25.046, 20.864], [0.757, 30.641, 20.879], [2.618, 22.542, 23.23], [1.534, 19.999, 23.23], [0.45, 17.455, 23.23], [5.147, 23.051, 23.23], [1.172, 24.577, 23.23], [0.088, 22.034, 23.23], [-0.996, 19.49, 23.23], [3.701, 25.086, 23.23], [-0.273, 26.612, 23.23], [-1.357, 24.068, 23.23], [-2.441, 21.525, 23.23], [2.256, 27.121, 23.23], [-1.718, 28.647, 23.23], [-2.802, 26.103, 23.23], [-3.886, 23.56, 23.23], [0.811, 29.156, 23.23], [2.497, 24.068, 25.6], [1.413, 21.525, 25.6], [0.329, 18.982, 25.6], [5.026, 24.577, 25.6], [1.052, 26.103, 25.6], [-0.032, 23.56, 25.6], [-1.116, 21.016, 25.6], [3.581, 26.612, 25.6], [-0.394, 28.138, 25.6], [-1.477, 25.595, 25.6], [-2.561, 23.051, 25.6], [2.136, 28.647, 25.6], [3.942, 22.034, 25.6], [2.858, 19.49, 25.6], [-4.007, 25.086, 25.6], [0.69, 30.682, 25.6]]}, "run_times": ["search of a film's placings with PET-MAD (144 atoms): 110 s on 16 vCPUs (AMD EPYC).", "r²SCAN+rVV10 relaxation of a slab, 5 runs (64 to 144 atoms): 129 to 1,669 s each on 16 vCPUs (AMD EPYC, Intel Xeon).", "r²SCAN+rVV10 levels of a slab (144 atoms): 147 s on 16 vCPUs (AMD EPYC)."]}